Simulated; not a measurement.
{"formula": "Ca2NiOsO6", "space_group": "P2_1/c", "property": "electric field gradients and quadrupole couplings", "method": {"name": "r²SCAN+U (U = 2.4 eV on Ni)", "program": "our DFT code", "known_error": "These runs use our DFT code's usual PAW data, as the ground state did."}, "notes": ["The gradients are for atoms at rest. Vzz is the tensor's principal value of largest size. A coupling is the size of eQVzz/h, for the isotope's tabulated quadrupole moment Q (Stone, IAEA, INDC(NDS)-0833, 2021). A site's number counts its element's sites in the structure's order.", "Spin–orbit coupling is left out, which can move the gradients at and beside Os. In our tests it moved some heavy elements' by next to nothing, and Bi's in Bi₂Se₃ by over half.", "We haven't compared a gradient at Os with measurement, so the known error doesn't cover it.", "The gradients are those of the magnetic state, whose order, uneven filling of the orbitals or slight distortion can give a site a gradient or an asymmetry that the structure's symmetry forbids. Where it makes a site's atoms differ, the largest is given. An NQR line leaves out the hyperfine field of that order, which would split it.", "The gradient at Os depends on how its open d shell is filled, which spin–orbit coupling, left out here, can change. In our tests on four salts of Fe with nearly degenerate d orbitals, the splittings were mostly 1.6 to 3 times too large.", "The remaining notes are on the crystal's structure and ground state.", "The magnetic orders were compared without spin–orbit coupling, which is strong on Os, and can change which is lowest.", "r²SCAN+U can choose the wrong magnetic order, or give one to a crystal that really has none."], "caution": "Some of these results are doubtful; see the notes after them.", "values": {"sites": {"Ca": {"Vzz_1e21_V_per_m2": -2.06, "asymmetry": 0.12, "isotope": "43Ca", "quadrupole_coupling_size_MHz": 2.03, "highest_NQR_line_MHz": 0.435}, "Ni": {"Vzz_1e21_V_per_m2": 1.26, "asymmetry": 0.64, "isotope": "61Ni", "quadrupole_coupling_size_MHz": 4.94, "highest_NQR_line_MHz": 2.63}, "Os": {"Vzz_1e21_V_per_m2": 21.7, "asymmetry": 0.43, "Vzz_axis": "at 54° to its shortest bond (to O)", "isotope": "189Os", "quadrupole_coupling_size_MHz": 452, "highest_NQR_line_MHz": 233}, "O1": {"Vzz_1e21_V_per_m2": 6.69, "asymmetry": 0.39, "isotope": "17O", "quadrupole_coupling_size_MHz": 4.14, "highest_NQR_line_MHz": 1.21}, "O2": {"Vzz_1e21_V_per_m2": 5.97, "asymmetry": 0.72, "isotope": "17O", "quadrupole_coupling_size_MHz": 3.69, "highest_NQR_line_MHz": 1.02}, "O3": {"Vzz_1e21_V_per_m2": 6.03, "asymmetry": 0.44, "isotope": "17O", "quadrupole_coupling_size_MHz": 3.73, "highest_NQR_line_MHz": 1.08}}}, "structure": {"cell": {"a": 5.352, "b": 5.558, "c": 9.274, "beta": 124.7}, "sites": [["Ca", "4e", 0.2327, 0.0592, 0.7483], ["Ni", "2a", 0, 0, 0], ["Os", "2d", 0.5, 0, 0.5], ["O", "4e", 0.1594, 0.194, 0.4508], ["O", "4e", 0.2677, 0.7116, 0.4524], ["O", "4e", 0.3522, 0.0278, 0.2582]], "relaxed_in": "r²SCAN+U (U = 2.4 eV on Ni)", "starting_structure": "a calculated one from the Materials Project"}, "ground_state": {"method": "r²SCAN+U", "program": "our DFT code", "energy_above_hull_meV_per_atom": 0, "magnetic_order": "ferrimagnetic"}, "notes_on_the_results": {"notes": ["By Löwdin's projections in our DFT code, Os's d orbitals hold 5.61 electrons, and dxy + dx²−y² − (dxz + dyz)/2 − dz² is +0.26, with z along the axis of Vzz. These counts move charge from anions to cations, so they compare only between sites with like neighbours, and to about 0.03 electron. A positive imbalance makes Vzz more positive, but uneven p orbitals, which aren't counted, often outweigh it.", "The gradient at Ni is less sure than the known error says. In our repeats of gradients over 0.3 × 10²¹ V/m² that passed our other checks, our DFT code's and VASP's sizes differed by over a quarter at 17 of 48 sites of Ni, against 4% of the sites of most other elements.", "At Ca, Ni, O1, O2 and O3, a coarser mesh of k-points may change the gradient by up to a quarter, or by 0.04 × 10²¹ V/m² where it is small.", "The remaining notes are on the crystal's structure and ground state.", "The electrons with a U may settle in several states, and this is the lowest that a search found in this cell.", "The crystal comes out as a metal with its U, which suits insulators: a U favours moments, and an order of charges or orbitals that would open a gap can be missed.", "Spin–orbit coupling takes the ground state's density of states at the Fermi level from 0.24 to 0.15 per eV per atom."]}, "run_times": {"this_property": ["Our DFT code, r²SCAN+U single point with electric field gradients (20 atoms, 840 k-points, spin-polarised): 2.0 min on 16 vCPUs (Intel Xeon).", "Our DFT code, r²SCAN+U single point with electric field gradients on a coarser k-mesh as a check (20 atoms, 392 k-points, spin-polarised): 83 s on 16 vCPUs (Intel Xeon).", "Our DFT code, r²SCAN+U single point (20 atoms, 392 k-points, spin-polarised): 81 s on 16 vCPUs (AMD EPYC).", "Together these used 76 vCPU-minutes."]}}